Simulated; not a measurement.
{"formula": "FeVSe2", "space_group": "P-4m2", "property": "band gap", "method": {"name": "HSE06, without phonons or spin–orbit coupling", "program": "dft", "known_error": "In our tests HSE06 and r²SCAN disagreed on which magnets are half-metals, as on Co₂MnSi and Co₂FeSi, and we have no test of one spin's gap against measurement."}, "notes": ["HSE06 exaggerates a metal's splitting of the spins, and can make a half-metal of one that really has no such gap, or no moments.", "The calculation keeps the crystal's symmetry, so it could miss a gap that needs orbitals or charges to order, or atoms to pair.", "The remaining notes are on the crystal's structure and ground state.", "Without a U, r²SCAN+rVV10 can turn an insulating sulfide or selenide with moments into a metal, as r²SCAN did GaV₄S₈ in our tests, though most such metals had no gap in HSE06 either.", "r²SCAN+rVV10 can give a metal moments that are too large, or that the real one lacks, and can choose the wrong order.", "r²SCAN puts the magnetic metals Cr, Fe and Co too low in energy beside many of their compounds, so this crystal's energy above the hull may be too high."], "caution": "The crystal's structure or ground state is in some doubt; see the notes after the results.", "values": {"band_gap_eV": 0.0, "gap_of_one_spin_eV": 2.26}, "structure": {"cell": {"a": 3.73, "c": 5.943}, "sites": [["Fe", "1a", 0, 0, 0], ["V", "1b", 0.5, 0.5, 0], ["Se", "2g", 0, 0.5, 0.2695]], "relaxed_in": "r²SCAN+rVV10", "starting_structure": "a calculated one from the Alexandria database"}, "ground_state": {"method": "r²SCAN+rVV10", "program": "dft", "energy_above_hull_meV_per_atom": 126, "band_gap_eV": 0.0, "magnetic_order": "ferrimagnetic", "kind_of_order_is_decided_in_this_method": false}, "notes_on_the_results": {"notes": ["It is a half-metal in HSE06: the majority spin has a gap of 2.26 eV, with the Fermi level about 1.1 eV above the gap's lower edge.", "In r²SCAN+rVV10 it is a half-metal too.", "The remaining notes are on the crystal's structure and ground state.", "The magnetic order is undecided, since the lowest states are too close to rank with confidence."]}, "run_times": {"this_property": ["HSE06 single point with band energies, 2 runs (4 atoms, 245 k-points, bands at 8 k-points, spin-polarised): 2.7 to 2.8 min each on 16 vCPUs (AMD EPYC).", "PBEsol+U single point, 4 runs (4 atoms, 32 k-points, spin-polarised): 5 to 16 s each on 4 vCPUs (AMD EPYC), summing to 41 s.", "PBEsol+U search for the lowest filling of the orbitals (4 atoms, 32 k-points, spin-polarised, light settings): 9 s on 4 vCPUs (AMD EPYC).", "Together these used 92 vCPU-minutes."]}}